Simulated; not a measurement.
{"material": "amorphous B₄₅Zn₂₂Al₁₇Ca₁₆ oxide", "family": "silicate glasses and oxynitrides", "design": {"base": "B", "second": "Al", "second_percent": 17, "third": "Ca", "third_percent": 16, "fourth": "Zn", "fourth_percent": 22, "nitrogen": 0}, "nominal_atomic_percent": {"Al": 7.36, "B": 19.48, "Ca": 6.93, "O": 56.71, "Zn": 9.52}, "method": "One cell of this glass, which learned potentials quenched from the melt and DFT then relaxed. One cell's values scatter about the glass's. Springs kept the hot anions from pairing. So fast a quench leaves more disorder than a real glass has, and the composition may really crystallise or unmix. VASP then calculated the cells in r²SCAN+rVV10 at one k-point, without spin. A cell counts as relaxed if no force is over 0.15 eV/Å. A learned potential proposes how the ions follow a strain or a field, and directions in which it slides are pinned. That can leave one cell's modulus a fifth too high. The moduli are Voigt's averages, an upper bound. Neighbours are counted within 1.32 times the cation's usual distance to its three nearest anions, and their means are over the cations. The mean bond length averages each kind of bond's median. The formation energy is from the elements' crystals and molecules, whose runs had their own cutoff and k-meshes, with no correction. The electrons' responses are plain r²SCAN's. The spectrum is of independent electrons on a finer mesh, with the empty bands raised by HSE06's shift. Tauc's line is fitted where α is 30,000 to 200,000 per cm, and no gap is given where it ends well below the cells' lowest transitions. The index is at 633 nm, from ε∞ in a finite field, with that spectrum's dispersion.", "check_against_measurements": {"summary": "Against measurements on dense films and bulk glasses of oxides and oxynitrides, this method's mean error, and its root-mean-square error in a change, were: density 1% low and 5% (45 cases); Young's modulus 18% low and 21% (29 cases); index 1% high and 3% (34 cases); dielectric constant κ 3% low and 37% (76 cases); Tauc gap 13% low and 23% (31 cases, and 1 with no value). Over amorphous materials of all sorts, they were 1% high and 2% for 50 bond lengths, and 1% high and 13% for 53 coordination numbers. No formation energy or thermal conductivity was compared.", "properties": {"density": {"bar": "met", "least_change_taken_as_resolved": "12%"}, "Young's modulus": {"bar": "missed, with an error in a change of 21% (23% among films), against a bar of 11% and 64% for predicting no change", "least_change_taken_as_resolved": "26%"}, "refractive index": {"bar": "missed, with an error in a change of 4.1% among films, against a bar of 3.5% and 19% for predicting no change", "least_change_taken_as_resolved": "7%"}, "dielectric constant κ": {"bar": "missed, with an error in a change of 37% (45% among films), against a bar of 15% and 90% for predicting no change", "least_change_taken_as_resolved": "57%"}, "Tauc gap": {"bar": "missed, with an error in a change of 23%, against a bar of 9% and 39% for predicting no change", "least_change_taken_as_resolved": "26%"}, "mean bond length": {"bar": "missed, with an error in a change of 2.7% among films, against a bar of 2% and 22% for predicting no change", "least_change_taken_as_resolved": "4%"}, "mean coordination number": {"bar": "missed, with an error in a change of 13% (15% among films), against a bar of 10% and 69% for predicting no change", "least_change_taken_as_resolved": "17%"}}}, "atoms_in_the_cell": {"Al": 7, "B": 19, "Ca": 7, "O": 55, "Zn": 9}, "density_g_per_cm3": 3.304, "youngs_modulus_gpa": 80.515, "mean_coordination": 4.143, "mean_bond_length_angstrom": 1.838, "formation_energy_ev_per_atom": -2.661, "static_dielectric_constant": 8.663, "refractive_index": 1.689, "tauc_gap_ev": 5.042, "bulk_modulus_gpa": 72.652, "shear_modulus_gpa": 30.607, "electronic_dielectric_constant": 2.807, "hse06_gap_between_levels_at_gamma_ev": 5.375, "failures": [], "structure_from_the_learned_potential": {"cubic_cell_side_angstrom": 10.269, "positions_angstrom": {"Al": [[9.818, 7.253, 3.061], [3.652, 0.656, 6.149], [0.736, 9.828, 4.404], [9.231, 6.603, 7.774], [1.267, 8.718, 7.896], [5.172, 0.827, 8.982], [6.301, 4.544, 6.836]], "B": [[5.25, 1.816, 1.67], [8.975, 0.879, 2.802], [2.15, 7.308, 1.71], [8.006, 8.216, 1.104], [3.087, 4.982, 1.871], [7.271, 0.62, 4.633], [3.404, 9.004, 4.131], [0.189, 2.301, 8.603], [3.968, 8.377, 8.994], [9.047, 5.096, 0.182], [8.777, 4.062, 6.275], [5.11, 3.955, 2.879], [9.838, 4.505, 4.231], [5.6, 6.842, 8.3], [7.185, 6.952, 5.651], [0.911, 0.975, 6.5], [3.688, 4.944, 6.41], [5.04, 1.886, 4.153], [9.538, 8.946, 9.553]], "Ca": [[5.476, 5.22, 0.251], [7.546, 2.278, 0.309], [2.071, 2.491, 3.648], [1.37, 5.291, 9.178], [1.279, 9.849, 1.278], [1.403, 6.089, 5.644], [4.933, 9.188, 1.558]], "O": [[8.802, 8.444, 8.512], [9.029, 9.03, 0.57], [7.016, 0.763, 8.81], [1.788, 1.854, 1.423], [2.236, 1.161, 7.047], [7.749, 0.518, 3.36], [7.689, 3.432, 6.956], [5.602, 1.014, 0.634], [10.07, 0.084, 2.969], [10.224, 4.658, 0.724], [4.236, 8.204, 3.444], [4.957, 0.419, 7.251], [3.617, 4.089, 2.793], [4.646, 9.424, 9.543], [0.883, 4.363, 4.236], [8.276, 7.492, 2.23], [1.344, 2.974, 8.906], [0.645, 9.69, 6.534], [6.093, 7.911, 7.643], [8.341, 7.232, 6.345], [6.525, 7.915, 4.947], [9.546, 4.998, 6.878], [8.027, 0.263, 5.753], [5.505, 3.18, 1.56], [4.206, 2.322, 9.109], [2.279, 9.58, 3.567], [9.155, 5.939, 9.385], [4.745, 1.24, 2.789], [3.653, 9.284, 5.463], [2.875, 8.16, 0.974], [5.998, 0.999, 4.86], [0.543, 9.381, 9.373], [5.561, 3.212, 3.964], [3.727, 5.971, 5.525], [8.954, 3.705, 4.961], [3.807, 1.845, 4.901], [4.671, 4.014, 6.675], [0.801, 1.208, 5.107], [9.257, 5.605, 3.564], [8.968, 1.973, 2.018], [6.72, 5.671, 5.573], [4.522, 7.04, 9.163], [0.807, 7.556, 1.905], [0.674, 7.091, 7.61], [2.519, 4.737, 7.131], [10.179, 1.664, 7.37], [7.798, 4.731, 0.696], [2.933, 8.506, 8.176], [3.109, 4.69, 0.523], [6.163, 5.588, 8.301], [6.793, 8.18, 0.526], [2.644, 6.169, 2.35], [5.681, 5.325, 2.723], [9.461, 2.253, 9.507], [0.025, 8.138, 4.514]], "Zn": [[8.079, 1.457, 7.348], [2.943, 2.667, 0.199], [5.029, 6.574, 4.211], [6.947, 9.065, 9.016], [7.591, 5.436, 2.568], [5.583, 9.154, 6.151], [2.986, 2.888, 7.694], [9.072, 8.951, 5.996], [0.151, 2.764, 0.99]]}}, "structure_relaxed_by_dft": {"cubic_cell_side_angstrom": 10.251, "positions_angstrom": {"Al": [[9.807, 7.234, 3.061], [3.641, 0.647, 6.147], [0.738, 9.814, 4.398], [9.215, 6.584, 7.763], [1.267, 8.717, 7.881], [5.166, 0.833, 8.97], [6.281, 4.508, 6.797]], "B": [[5.233, 1.807, 1.669], [8.955, 0.881, 2.798], [2.149, 7.3, 1.7], [7.986, 8.178, 1.096], [3.083, 4.972, 1.876], [7.255, 0.602, 4.623], [3.397, 8.989, 4.105], [0.187, 2.307, 8.593], [3.955, 8.359, 8.993], [9.032, 5.107, 0.188], [8.776, 4.034, 6.283], [5.111, 3.944, 2.875], [9.844, 4.485, 4.237], [5.571, 6.808, 8.275], [7.177, 6.925, 5.633], [0.906, 0.99, 6.487], [3.677, 4.954, 6.395], [5.029, 1.871, 4.156], [9.509, 8.957, 9.53]], "Ca": [[5.471, 5.22, 0.251], [7.525, 2.288, 0.317], [2.076, 2.486, 3.645], [1.382, 5.314, 9.17], [1.27, 9.838, 1.271], [1.411, 6.118, 5.636], [4.929, 9.173, 1.551]], "O": [[8.779, 8.462, 8.478], [8.999, 9.019, 0.57], [7.003, 0.763, 8.803], [1.782, 1.851, 1.425], [2.232, 1.161, 7.047], [7.724, 0.513, 3.345], [7.672, 3.409, 6.95], [5.592, 1.004, 0.635], [10.045, 0.079, 2.967], [10.22, 4.672, 0.716], [4.232, 8.19, 3.419], [4.943, 0.409, 7.246], [3.618, 4.082, 2.803], [4.647, 9.408, 9.528], [0.915, 4.36, 4.248], [8.268, 7.453, 2.219], [1.347, 2.983, 8.89], [0.642, 9.68, 6.513], [6.066, 7.874, 7.611], [8.33, 7.198, 6.334], [6.524, 7.895, 4.924], [9.537, 4.973, 6.897], [8.019, 0.254, 5.741], [5.497, 3.172, 1.556], [4.214, 2.336, 9.089], [2.273, 9.568, 3.541], [9.117, 5.974, 9.388], [4.719, 1.232, 2.787], [3.641, 9.267, 5.443], [2.877, 8.147, 0.951], [5.976, 0.967, 4.853], [0.539, 9.388, 9.354], [5.573, 3.192, 3.956], [3.721, 5.991, 5.519], [8.962, 3.684, 4.968], [3.797, 1.842, 4.906], [4.644, 3.994, 6.625], [0.807, 1.221, 5.091], [9.261, 5.581, 3.563], [8.95, 1.99, 2.028], [6.708, 5.643, 5.546], [4.508, 7.017, 9.158], [0.806, 7.549, 1.9], [0.668, 7.092, 7.603], [2.515, 4.766, 7.139], [10.156, 1.678, 7.353], [7.786, 4.715, 0.704], [2.926, 8.494, 8.166], [3.106, 4.685, 0.525], [6.127, 5.545, 8.27], [6.771, 8.123, 0.514], [2.639, 6.162, 2.347], [5.679, 5.316, 2.711], [9.445, 2.252, 9.503], [0.038, 8.119, 4.51]], "Zn": [[8.062, 1.444, 7.338], [2.916, 2.66, 0.176], [5.019, 6.56, 4.187], [6.916, 9.039, 8.989], [7.59, 5.415, 2.58], [5.576, 9.129, 6.128], [2.988, 2.896, 7.664], [9.056, 8.925, 6.015], [0.152, 2.782, 1.004]]}}, "run_times": ["melt and quench on the learned potential PET-MAD-S 1.6 (with VASP's single points, to correct its pressure), 6 runs (97 to 102 atoms): 5,759 to 9,023 s each on 4 vCPUs (AMD EPYC).", "r²SCAN+rVV10 relaxation in VASP, 6 runs (97 to 102 atoms): 455 to 2,091 s each on 16 vCPUs (AMD EPYC, Intel Xeon).", "r²SCAN response to a field in VASP, 4 runs (97 to 102 atoms): 1,393 to 2,448 s each on 16 vCPUs (AMD EPYC, Intel Xeon).", "r²SCAN+rVV10 force constants in VASP, 4 runs (97 to 102 atoms): 1,008 to 1,503 s each on 16 vCPUs (AMD EPYC, Intel Xeon).", "r²SCAN+rVV10 elastic constants in VASP, 6 runs (97 to 102 atoms): 1,540 to 2,767 s each on 16 vCPUs (AMD EPYC, Intel Xeon).", "HSE06 levels in VASP, 4 runs (97 to 102 atoms): 170 to 220 s each on 16 vCPUs (AMD EPYC).", "r²SCAN optical spectrum in VASP, 4 runs (97 to 102 atoms): 462 to 792 s each on 16 vCPUs (AMD EPYC)."]}